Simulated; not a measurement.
{"formula": "NiAlF5", "space_group": "Immm", "property": "effective masses", "method": {"name": "r²SCAN+U without spin–orbit coupling or phonons, as the bare bands' conductivity masses, averaged over each edge's carriers at 300 K", "program": "The DFT code and BoltzTraP2 26.3.1"}, "notes": ["A carrier's mass is the harmonic mean over directions.", "The distance to the next band is the least at one k-point, among the states within 0.1 eV of the edge.", "The masses are averaged over magnetic domains.", "The moments are held in their order, which a real crystal may have lost at 300 K. Another order, even of nearly the same energy, can halve or double a heavy mass.", "Values are capped at 50 mₑ. A heavier mass is only rough, and the interpolation's noise can make it far too light.", "These masses can depend strongly on the U, and with the same U two codes differed by a quarter in one of our tests. Real carriers in such a crystal may hop as small polarons, which are left out.", "The remaining notes are on the crystal's structure and ground state.", "In our tests on five chlorides and bromides, the gap in r²SCAN with a U was up to 1.5 eV too narrow. We have tested no fluoride, whose gap may be several eV too narrow.", "r²SCAN+U can choose the wrong magnetic order, or give one to a crystal that really has none."], "caution": "Some of these results are doubtful; see the notes after them.", "values": {"electron_mass_mₑ": "over 50", "electron_masses_by_direction_mₑ": {"along a": 18, "along b": "over 50", "along c": "over 50"}, "electron_density_of_states_mass_mₑ": 36, "effective_density_of_conduction_states_at_300_K_per_cm3": 5.5e+21, "distance_to_the_next_conduction_band_of_its_spin_eV": 0.34, "hole_mass_mₑ": 7.7, "hole_masses_by_direction_mₑ": {"along c": 4.2, "along b": 9.0, "along a": 26}, "hole_density_of_states_mass_mₑ": 8.9, "effective_density_of_valence_states_at_300_K_per_cm3": 6.6e+20, "distance_to_the_next_valence_band_of_its_spin_eV": 0.06}, "structure": {"cell": {"a": 3.498, "b": 6.135, "c": 7.398}, "sites": [["Ni", "2a", 0, 0, 0], ["Al", "2c", 0.5, 0.5, 0], ["F", "2d", 0.5, 0, 0.5], ["F", "4h", 0, 0.2984, 0.5], ["F", "4i", 0, 0, 0.259]], "relaxed_in": "r²SCAN+U (U = 2.4 eV on Ni)", "starting_structure": "a calculated one from the Materials Project"}, "ground_state": {"method": "r²SCAN+U", "program": "dft", "energy_above_hull_meV_per_atom": 67, "magnetic_order": "antiferromagnetic"}, "notes_on_the_results": {"notes": ["Electrons: 17.5 mₑ along a, 3000 along b and 8700 along c, with a harmonic mean of 52. Their density-of-states mass, with all bands and valleys, is 36.5 mₑ. At the edge's own wavevector, the next band of its spin lies 0.54 eV higher. Among the states within 0.1 eV of the edge, that vertical distance falls to about 0.34 eV.", "The magnetic cell is twice as large as the crystal's primitive cell. That folds the bands, so the next band can be the same one, brought from another wavevector."], "on_the_method": {"known_error": "We have no test on magnets or on bands as narrow as its electrons' and holes', whose masses depend strongly on the functional and the U, and whose real carriers often hop as small polarons."}}, "run_times": {"this_property": ["r²SCAN+U single point with band energies, 4 runs (14 atoms, 288 k-points, spin-polarised): from 18 s (bands at 106 k-points) to 29 s (bands at 320 k-points) on 16 vCPUs (AMD EPYC), summing to 93 s.", "BoltzTraP2, band interpolation and Boltzmann transport (14 atoms, 10 bands, 365 irreducible k-points): 7 s on 4 vCPUs (AMD EPYC).", "Together these used 25 vCPU-minutes."]}}